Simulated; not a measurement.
{"formula": "FePa6Cl15", "space_group": "I4/mmm", "property": "effective masses", "method": {"name": "r²SCAN+U+rVV10 without spin–orbit coupling or phonons, as the bare bands' conductivity masses, averaged over each edge's carriers at 300 K", "program": "The DFT code and BoltzTraP2 26.3.1"}, "notes": ["A carrier's mass is the harmonic mean over directions.", "The distance to the next band is the least at one k-point, among the states within 0.1 eV of the edge.", "The moments are held in their order, which a real crystal may have lost at 300 K. Another order, even of nearly the same energy, can halve or double a heavy mass.", "Values are capped at 50 mₑ. A heavier mass is only rough, and the interpolation's noise can make it far too light.", "These masses can depend strongly on the U, and with the same U two codes differed by a quarter in one of our tests. Real carriers in such a crystal may hop as small polarons, which are left out.", "In reality an actinide's 5f bands are much changed by spin–orbit coupling and by correlation, which are left out, so the figures for any edge that is made of them are only a rough guide.", "The remaining notes are on the crystal's structure and ground state.", "Few compounds of Pa have been made, so a missing competing phase is likelier than usual.", "A partly filled 5f shell has several states in r²SCAN, and a calculation can end in one that is up to 0.1 eV per atom above the lowest, with another gap and another ranking of the magnetic orders. An order of the 5f electrons can distort a crystal far more here than it really does: in our tests it strained a cubic one by 3.5%.", "r²SCAN puts the filled 5f levels of protactinium too high and the empty ones too low, so the real gap may be much wider than r²SCAN's, as it was by 1.5 to 2 eV in our tests of three dioxides.", "With spin–orbit coupling a gap in r²SCAN+U+rVV10 is usually too narrow, so it needn't be nearer the real one than the gap without.", "r²SCAN+U+rVV10 can choose the wrong magnetic order, or give one to a crystal that really has none."], "caution": "Some of these results are doubtful; see the notes after them.", "structure": {"cell": {"a": 11.111, "c": 10.519}, "sites": [["Fe", "2a", 0, 0, 0], ["Pa", "4e", 0, 0, 0.237], ["Pa", "8i", 0.2502, 0, 0], ["Cl", "2b", 0, 0, 0.5], ["Cl", "4c", 0, 0.5, 0], ["Cl", "8h", 0.2476, 0.2476, 0], ["Cl", "16n", 0, 0.2487, 0.2583]], "relaxed_in": "r²SCAN+U+rVV10 (U = 2.5 eV on Fe)", "starting_structure": "a calculated one from the Alexandria database"}, "values": {"electron_mass_mₑ": 6.7, "electron_masses_by_direction_mₑ": {"in the ab plane": "over 50", "along c": 2.3}, "electron_density_of_states_mass_mₑ": 15, "effective_density_of_conduction_states_at_300_K_per_cm3": 1.4e+21, "distance_to_the_next_conduction_band_of_its_spin_eV": 0.0, "hole_mass_mₑ": "over 50", "hole_masses_by_direction_mₑ": {"in the ab plane": "over 50", "along c": "over 50"}, "hole_density_of_states_mass_mₑ": 14, "effective_density_of_valence_states_at_300_K_per_cm3": 1.3e+21, "distance_to_the_next_valence_band_of_its_spin_eV": 0.04}, "ground_state": {"method": "r²SCAN+U+rVV10", "program": "dft", "energy_above_hull_meV_per_atom": 131, "magnetic_order": "antiferromagnetic"}, "notes_on_the_results": {"notes": ["Electrons: 200 mₑ in the ab plane and 2.28 along c, with a harmonic mean of 6.69. Their density-of-states mass, with all bands and valleys, is 14.7 mₑ. At the edge's own wavevector, the next band of its spin lies 0.01 eV higher. Among the states within 0.1 eV of the edge, that vertical distance falls to zero.", "Holes: 51 mₑ in the ab plane and 170 along c, with a harmonic mean of 67. Their density-of-states mass, with all bands and valleys, is 14.0 mₑ. At the edge's own wavevector, the next band of its spin lies 0.11 eV lower. Among the states within 0.1 eV of the edge, that vertical distance falls to about 0.04 eV.", "HSE06 puts a band edge in another valley, so the masses may differ from these.", "The magnetic cell is twice as large as the crystal's primitive cell. That folds the bands, so the next band can be the same one, brought from another wavevector.", "The interpolation failed our checks on a uniform k-mesh of 48 points, so these masses are from one of 108, with any finer points near the band edges.", "The remaining notes are on the crystal's structure and ground state.", "The crystal's relaxation began in space group Im-3m with 22 atoms in the primitive cell, and didn't keep that symmetry.", "The lowest calculated mixture of competing phases rests on the fitted energy of Fe, with which that metal's compounds are usually off by 0.1 eV for each of its atoms, and seldom by over 0.3. Alloys and other metal-rich compounds of Fe are left out in r²SCAN+U+rVV10, and one of them might lower the mixture.", "The ground state's moments on protactinium are the spins alone, without the orbital moments that spin–orbit coupling brings. The real moments on protactinium, and their order, may be quite different, or they may vanish.", "The ground state's band edges weren't searched for again with spin–orbit coupling, so its gap with that may be too wide."], "on_the_method": {"known_error": "We have no test on magnets or on bands as narrow as its electrons' and holes', whose masses depend strongly on the functional and the U, and whose real carriers often hop as small polarons."}}, "run_times": {"this_property": ["r²SCAN+U+rVV10 single point with band energies, 22 runs (44 atoms, 32 k-points, spin-polarised): from 5.2 min (bands at 2 k-points) to 2.1 h (bands at 160 k-points) on 16 vCPUs, summing to 13 h.", "BoltzTraP2, band interpolation and Boltzmann transport, 2 runs (44 atoms, 62 bands): 19 s (610 irreducible k-points) and 58 s (1,669 irreducible k-points) on 4 vCPUs (AMD EPYC).", "Together these used 207 vCPU-hours."]}}